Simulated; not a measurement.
{"formula": "SrSnGeO5", "space_group": "C2/c", "property": "Seebeck coefficient against doping and temperature", "of": {"carriers": "electrons"}, "method": {"name": "Boltzmann equation at a constant relaxation time, on r²SCAN's bands with spin–orbit coupling", "program": "The DFT code and BoltzTraP2 26.3.1", "known_error": "In our only tests with gaps over 1 eV in r²SCAN, on three oxides and TiCoSb, whose gaps reach 2.2 eV, it fell short of all 14 measured coefficients, typically by a third."}, "notes": ["BoltzTraP2 interpolated the bands from 232 k-points that symmetry leaves distinct, and misses further points near the edges by about 1 meV.", "Each mass is that of one parabolic band with as many electrons and the same conductivity or Seebeck coefficient.", "The values without an axis are for grains of all orientations side by side. In so low a symmetry the axes are the conductivity's principal ones, which are found anew at each doping and temperature.", "While one sign of carrier conducts, the coefficient depends on how the relaxation time changes with energy, and not on its length. The second set of values has scattering in proportion to the density of states, which in doped crystals missed measurements by more, nearly always falling short, and sometimes had the wrong sign.", "The highest power factor is sought among the dopings of 10¹⁷ to 10²¹ per cm³ that give the coefficient the carriers' own sign, and leave the Fermi level within 0.5 eV of the gap.", "Doping only moves the Fermi level in the static crystal's bands, which is crude at 10²¹ per cm³. Phonon drag and polarons are left out, and whether the crystal can be so doped or so heated isn't calculated.", "The remaining notes are on the crystal's structure and ground state.", "The gap in r²SCAN is typically 20 to 30% too narrow, by our tests."], "caution": "Some of these results are doubtful; see the notes after them.", "structure": {"cell": {"a": 6.917, "b": 9.322, "c": 7.32, "beta": 113.36}, "sites": [["Sr", "4e", 0, 0.3351, 0.25], ["Sn", "4a", 0, 0, 0], ["Ge", "4e", 0, 0.6856, 0.25], ["O", "4e", 0, 0.0766, 0.25], ["O", "8f", 0.1045, 0.2074, 0.6125], ["O", "8f", 0.1844, 0.4318, 0.9203]], "relaxed_in": "r²SCAN", "starting_structure": "a calculated one from the Alexandria database"}, "values": {"net_doping_per_cm3": [1e+18, 1e+19, 1e+20, 1e+21], "seebeck_coefficient_microvolt_per_K": {"300 K": [-359, -173, -50, null], "600 K": [-449, -256, -95, null], "900 K": [-503, -307, -132, null]}, "seebeck_coefficient_with_scattering_by_density_of_states_microvolt_per_K": {"300 K": [-310, -133, -30, null], "600 K": [-400, -209, -61, null], "900 K": [-452, -257, -90, null]}, "seebeck_coefficient_by_axis_microvolt_per_K": {"best conducting": {"300 K": [-359, -174, -50, null], "600 K": [-450, -256, -95, null], "900 K": [-504, -308, -133, null]}, "second": {"300 K": [-359, -173, -50, null], "600 K": [-449, -256, -95, null], "900 K": [-503, -307, -132, null]}, "third": {"300 K": [-359, -173, -50, null], "600 K": [-449, -255, -95, null], "900 K": [-503, -307, -132, null]}}, "conductivity_over_relaxation_time_1e18_per_ohm_m_s": {"300 K": [0.079, 0.78, 7.2, null], "600 K": [0.076, 0.76, 7.1, null], "900 K": [0.074, 0.73, 7.0, null]}, "conductivity_over_relaxation_time_by_axis_1e18_per_ohm_m_s": {"best conducting": {"300 K": [0.081, 0.81, 7.5, null], "600 K": [0.079, 0.78, 7.4, null], "900 K": [0.076, 0.76, 7.3, null]}, "second": {"300 K": [0.08, 0.8, 7.4, null], "600 K": [0.078, 0.77, 7.3, null], "900 K": [0.075, 0.75, 7.1, null]}, "third": {"300 K": [0.074, 0.73, 6.8, null], "600 K": [0.072, 0.71, 6.7, null], "900 K": [0.069, 0.69, 6.5, null]}}, "fermi_level_above_the_conduction_band_bottom_eV": {"300 K": [-0.04, 0.03, 0.21, null], "600 K": [-0.14, -0.01, 0.2, null], "900 K": [-0.26, -0.07, 0.18, null]}, "conductivity_mass_in_electron_masses": {"300 K": [0.36, 0.36, 0.39, null], "600 K": [0.37, 0.37, 0.4, null], "900 K": [0.38, 0.38, 0.4, null]}, "seebeck_mass_in_electron_masses": {"300 K": [0.35, 0.35, 0.36, null], "600 K": [0.35, 0.36, 0.36, null], "900 K": [0.36, 0.36, 0.37, null]}, "highest_power_factor_over_relaxation_time_1e10_W_per_m_K2_s": {"300 K": 2.4, "600 K": 6.8, "900 K": 12}, "doping_at_that_power_factor_per_cm3": {"300 K": 2e+19, "600 K": 5e+19, "900 K": 1e+20}, "seebeck_coefficient_at_that_power_factor_microvolt_per_K": {"300 K": -131, "600 K": -136, "900 K": -135}, "gap_of_these_bands_eV": 3.28}, "ground_state": {"method": "r²SCAN", "program": "dft", "energy_above_hull_meV_per_atom": 0, "magnetic_order": "none"}, "notes_on_the_results": {"notes": ["The bands have a gap of 3.28 eV, against a gap of 3.28 eV without spin–orbit coupling.", "Within 0.3 eV of their bottom, the conduction bands have minima at Γ (one valley).", "A null Seebeck coefficient at one doping is where the Fermi level would lie over 0.5 eV beyond the gap, which wasn't calculated."]}, "run_times": {"this_property": ["r²SCAN+SOC single point with band energies, 3 runs (16 atoms, 45 k-points): from 21 s (bands at 41 k-points) to 58 s (bands at 177 k-points) on 16 vCPUs (AMD EPYC), summing to 1.7 min.", "BoltzTraP2, band interpolation and Boltzmann transport (16 atoms, 12 bands, 232 irreducible k-points): 7 s on 4 vCPUs (AMD EPYC).", "BoltzTraP2, band interpolation and search for valleys (16 atoms, 12 bands, 232 irreducible k-points): 4 s on 4 vCPUs (AMD EPYC).", "Together these used 28 vCPU-minutes."]}}